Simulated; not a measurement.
{"formula": "V2FeB2", "space_group": "P4/mbm", "property": "relaxed structure and formation energy", "method": {"name": "r²SCAN", "program": "dft", "known_error": "On magnetic metals in our tests, it missed measured formation enthalpies by 0.08 eV per atom and volumes by 2% on average. Its competing phases and elements may have used any of our builds. Put on one zero, their energies agreed within 0.13 meV per atom in nine of ten, but about one magnetic run in fifty ended in another state."}, "notes": ["A learned potential took the relaxation's first steps, and DFT finished it. No distortion of lower symmetry was looked for, except any that an order of spins or orbitals brings, so the crystal may be unstable against one.", "The hull is built from a list of measured and predicted phases of these elements, in the same method. Most of those were relaxed by a learned potential and then loosely by DFT, which in a few left the potential's cell as it was.", "In our tests the cohesive energies of 22 transition metals missed by 0.4 eV per atom on average, and a compound carries its elements' errors in proportion.", "The states at the Fermi level are averaged over about 0.1 eV.", "The formation energy is relative to bcc V, ferromagnetic bcc Fe and α-rhombohedral B.", "Our list of phases has no other structure of this formula, so none was compared.", "r²SCAN puts the magnetic metals Cr, Fe and Co too low in energy beside many of their compounds, so one that has been made can seem unstable, most of all where that element is among its competing phases. In our tests, the formation energies of CoSb, Co₂P, Zr₂Co, HfCo₂, FeGe, FeSi and Cr₃Si lay about 0.1 to 0.2 eV per atom above measured ones, but those of Pt's alloys with Cr or Fe (CrPt₃, FePt, FePt₃ and Fe₃Pt) lay about as far below.", "r²SCAN can give a metal moments that are too large, or that the real one lacks, and can choose the wrong order."], "values": {"formation_energy_eV_per_atom": -0.683, "energy_above_hull_meV_per_atom": 51, "cohesive_energy_eV_per_atom": 5.96, "band_gap_eV": 0.0, "states_at_fermi_level_per_eV_per_atom": 0.4, "unenhanced_sommerfeld_coefficient_mJ_per_K2_per_mol_of_atoms": 0.93, "density_g_per_cm3": 6.35, "volume_Å3_per_atom": 9.37, "magnetic_order": "antiferromagnetic", "kind_of_order_is_decided_in_this_method": true, "net_moment_μB_per_formula_unit": 0.0, "dimensions_of_bonding": 3, "is_polar": false, "nearest_neighbours_Å": {"B–B": 1.76, "Fe–B": 2.24, "V–B": 2.24}, "neighbours": {"V": "6 B at 2.24 Å, 4 Fe at 2.55 Å and 7 V (1 at 2.80, 4 at 2.89 and 2 at 3.03 Å)", "Fe": "4 B at 2.24 Å and 8 V at 2.55 Å", "B": "1 B at 1.76 Å, 6 V at 2.24 Å and 2 Fe at 2.24 Å"}, "shortest_distances_of_other_pairs_Å": {"Fe–Fe": 3.03}, "lowest_mixture_of_other_formulas": [{"formula": "VB", "space_group": "Cmcm", "share_of_atoms": 0.8, "formation_energy_eV_per_atom": -0.917, "structure_is_from": "the Materials Project"}, {"formula": "Fe", "share_of_atoms": 0.2}], "energy_above_that_mixture_meV_per_atom": 51}, "structure": {"cell": {"a": 5.56, "c": 3.032}, "sites": [["V", "4g", 0.178, 0.678, 0], ["Fe", "2b", 0, 0, 0.5], ["B", "4h", 0.3879, 0.8879, 0.5]], "relaxed_in": "r²SCAN", "before_relaxation": {"source": "a calculated one from the Alexandria database", "space_group": "P4/mbm", "cell": {"a": 5.546, "c": 3.051}, "sites": [["V", "4g", 0.1775, 0.6775, 0], ["Fe", "2b", 0, 0, 0.5], ["B", "4h", 0.3864, 0.8864, 0.5]]}}, "notes_on_the_results": {"notes": ["The relaxed crystal is itself among the listed phases, one from Alexandria."]}, "run_times": {"relaxation_and_ground_state": ["The learned potential PET-OMat, first guess at the structure, which DFT may not use (10 atoms): 6 s on 4 vCPUs (Intel Xeon).", "r²SCAN single point, 23 runs: from 5 s (10 atoms, 90 k-points, spin-polarised) to 2.3 min (20 atoms, 480 k-points, spin-polarised) on 4 vCPUs, summing to 15 min.", "r²SCAN relaxation (10 atoms, 384 k-points, spin-polarised, 6 steps): 53 s on 4 vCPUs (Intel Xeon Platinum 8175M).", "r²SCAN relaxation (10 atoms, 384 k-points, spin-polarised, 6 steps): 6 s on 16 vCPUs (AMD EPYC).", "r²SCAN relaxation (20 atoms, 192 k-points, spin-polarised, 5 steps): 4 s on one H100 GPU.", "r²SCAN single point with band energies (10 atoms, 980 k-points, bands at 321 k-points, spin-polarised): 39 s on 4 vCPUs (Intel Xeon 6975P-C).", "Together these used 68 vCPU-minutes and 4 s of an H100."]}}